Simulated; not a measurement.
{"formula": "Sr2BiSnSe5", "space_group": "Cmc2_1", "property": "orbital make-up of the electronic states", "method": {"name": "r²SCAN+rVV10, with Löwdin's projections of the states", "program": "our DFT code", "known_error": "In our tests on 61 crystals, our DFT code and VASP agreed within 0.05 eV on a centre and 1 point on a share nine times in ten, but another choice of orbitals often changes a share by 10 to 60% of itself, and typically moves a centre by 0.1 eV, or by 0.3 for an early metal's d and 0.7 for a metal's p."}, "notes": ["Our DFT code projects the states on free atoms' orbitals, made orthogonal by Löwdin's method, and our own script averages over energy, so counts and shares are approximate.", "A shell's centre is the mean energy of the middle 80% of its filled states, over all its element's atoms, and its marks are the means around their 10% and 90% points. Its count includes its share of the bonds, so a formally empty shell has one too.", "Energies are from the Fermi level, and states are counted down to −17 eV. A shell may have gaps between its marks, so its centre is a mean and needn't be a level. Weight in a distant band can pull a mark far out, and the centre too.", "Densities of states are of both spins, and are converged to about 5%, except beside narrow peaks and in dips. Those at the Fermi level are averaged over about 0.1 eV, so beside a steep edge they take in its tail.", "The rest of the states lies in shells that aren't named, such as most elements' outer s, or in no orbital, as between the atoms. Most metals' empty p shells aren't projected on, so their neighbours' counts and shares take in part of that weight.", "The empty d shell of Sr is projected on for the shares, and not for the counts.", "The d shell of Sr is wide enough to take in part of the neighbours' states, so its weight at the Fermi level can be too high.", "These states are calculated without spin–orbit coupling, which would split Bi 6p, Se 4p and Sn 5p."], "structure": {"cell": {"a": 4.525, "b": 18.393, "c": 12.423}, "sites": [["Sr", "4a", 0, 0.1124, 0], ["Sr", "4a", 0, 0.125, 0.371], ["Bi", "4a", 0, 0.2176, 0.6578], ["Sn", "4a", 0, 0.4437, 0.2301], ["Se", "4a", 0, 0.0443, 0.6284], ["Se", "4a", 0, 0.2828, 0.0071], ["Se", "4a", 0, 0.3121, 0.3218], ["Se", "4a", 0, 0.365, 0.6817], ["Se", "4a", 0, 0.4963, 0.9161]], "relaxed_in": "r²SCAN+rVV10", "starting_structure": "a calculated one from the Alexandria database"}, "values": {"filled_shells": {"Bi 6s": {"electrons_per_atom": 2.0, "centre_eV": -11.6, "lower_mark_eV": -14.6, "upper_mark_eV": -5.3}, "Bi 6p": {"electrons_per_atom": 2.3, "centre_eV": null, "lower_mark_eV": null, "upper_mark_eV": -2.9}, "Sn 5s": {"electrons_per_atom": 1.5, "centre_eV": -7.95, "lower_mark_eV": -14.1, "upper_mark_eV": -1.2}, "Sn 5p": {"electrons_per_atom": 2.1, "centre_eV": null, "lower_mark_eV": null, "upper_mark_eV": -2.3}, "Se 4p": {"electrons_per_atom": 4.9, "centre_eV": -3.53, "lower_mark_eV": -5.7, "upper_mark_eV": -2.2}}, "states_at_the_fermi_level_per_eV_per_atom": 0.16, "mean_states_per_eV_per_atom_in_ranges_from_the_fermi_level": {"−1.5 to 0 eV": 0.072, "−0.3 to 0 eV": 0.087, "0 to 0.3 eV": 0.28, "0 to 1.5 eV": 0.34}, "shares_at_the_fermi_level_percent": {"Se 4p": 37, "Bi 6p": 26, "Sn 5s": 17, "Sr 4d": 6, "Sn 5p": 5, "the rest": 10}, "states_at_the_fermi_level_per_eV_per_atom_of_its_element": {"Sr 4d": 0.039, "Bi 6s": 0.002, "Bi 6p": 0.36, "Sn 5s": 0.24, "Sn 5p": 0.069, "Se 4p": 0.1}}, "ground_state": {"method": "r²SCAN+rVV10", "program": "our DFT code", "energy_above_hull_meV_per_atom": 60, "magnetic_order": "none"}, "notes_on_the_results": {"notes": ["Part of Bi 6p lies far down, among the s bands, which pull its lower mark down to −11.4 eV, and can pull its centre too, which comes out at −5.08 eV, so neither is given as a value.", "Part of Sn 5p lies far down, among the s bands, which pull its lower mark down to −14.2 eV, and can pull its centre too, which comes out at −6.21 eV, so neither is given as a value.", "Within 1.5 eV of the Fermi level the density of states, per eV and atom and averaged over about 0.1 eV, is highest (0.80) at +1.25 eV. Within 1.5 eV of the Fermi level it is lowest (0.021) at the lower end of that range."]}, "run_times": {"this_property": ["Our DFT code, r²SCAN+rVV10 single point with density of states, 2 runs (18 atoms, 192 k-points, 1,350-point k-mesh for the density of states): 7.9 to 8.2 min each on 16 vCPUs (Intel Xeon).", "Of these, the runs added for the analysis of the shells (methods run: r²SCAN+rVV10) used 2.2 vCPU-hours.", "Of these, the runs added for the analysis of the Fermi level (methods run: r²SCAN+rVV10) used 2.1 vCPU-hours.", "A calculation may also rest on runs that weren't added for it."]}}